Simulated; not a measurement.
{"formula": "Li2MoSiN4", "space_group": "I-4", "property": "spin–orbit splittings at the band edges", "method": {"name": "r²SCAN with spin–orbit coupling", "program": "our DFT code", "known_error": "In our tests on 11 semiconductors with no atom heavier than tellurium, r²SCAN's split-off energies were typically 5% under the measured ones (in Carrier and Wei, arXiv:cond-mat/0403409), while its gaps are usually too narrow, and its spin splittings have had only one test against measurement (Sakano et al., arXiv:1205.3005)."}, "notes": ["The bands, and so the gap, were made self-consistent with spin–orbit coupling, with no atom moved.", "Coordinates of k are in the reciprocal axes of the conventional cell.", "The remaining notes are on the crystal's structure and ground state.", "The gap in r²SCAN is typically 20 to 30% too narrow, by our tests."], "structure": {"cell": {"a": 4.649, "c": 8.36}, "sites": [["Li", "2a", 0, 0, 0], ["Li", "2c", 0, 0.5, 0.25], ["Mo", "2b", 0, 0, 0.5], ["Si", "2d", 0, 0.5, 0.75], ["N", "8g", 0.1894, 0.2629, 0.6285]], "relaxed_in": "r²SCAN", "starting_structure": "a calculated one from the Alexandria database"}, "values": {"r²SCAN_gap_without_the_coupling_eV": 2.32, "r²SCAN_gap_with_the_coupling_eV": 2.3, "valence_top_at": "near k = (0.02, 0.31, 1)", "conduction_bottom_at": "zone-boundary point k = (0, 0, 1)", "valence_spin_splitting_meV": 43, "conduction_spin_splitting_meV": 0, "conduction_spin_splitting_coefficient_α_eV_Å": "under 0.05"}, "ground_state": {"method": "r²SCAN", "program": "our DFT code", "energy_above_hull_meV_per_atom": 70, "magnetic_order": "none"}, "repeats": [{"of": "a study of the band edges with spin–orbit coupling", "report": ["VASP calculated the crystal again in r²SCAN with spin–orbit coupling, self-consistently and with no atom moved. VASP's levels were taken at the k-points of our DFT code's edges. The bands without the coupling are our DFT code's, and so is the finding of which levels have opposed spins.", "Band gap with the coupling: 2.29 eV, indirect, from a point near k = (0.02, 0.31, 1) to the zone-boundary point k = (0, 0, 1). At the conduction edge's k-point the direct gap is only 95 meV wider. Here k is in the reciprocal axes of the conventional cell.", "Without the coupling, neither edge is a threefold level that lies clear of the other bands, so no split-off energy is given.", "Spins at the valence edge: the band's two branches lie 42 meV apart. The edge is a valley away from the k-points at which time reversal makes them meet, so it has no linear coefficient.", "Spins at the conduction edge: the band's two branches lie within 1 meV of each other. Near the zone-boundary point k = (0, 0, 1) they have no splitting that is linear in k, or one with a coefficient under 0.05 eV Å. The fit gives about 0.024, which is too small for this tool to resolve."]}], "notes_on_the_results": {"notes": ["Without the coupling, neither edge is a threefold level that lies clear of the other bands, so no split-off energy is given.", "Spins at the valence edge: the band's two branches lie 43 meV apart. The edge is a valley away from the k-points at which time reversal makes them meet, so it has no linear coefficient. Of such points the band comes nearest to the edge at the zone-boundary point k = (0, 0, 1), 95 meV lower, near which its branches part by 2αk, with α of 0.17 eV Å across [0 0 1] and next to nothing along it.", "Spins at the conduction edge: the band's two branches lie within 1 meV of each other. Near the zone-boundary point k = (0, 0, 1) they have no splitting that is linear in k, or one with a coefficient under 0.05 eV Å. The fit gives about 0.022, which is too small to be resolved here."]}, "run_times": {"this_property": ["Our DFT code, r²SCAN+SOC single point with band energies (8 atoms, 5×5×5 k-mesh, with a search for the band edges over many further k-points): 10 s on 16 vCPUs (Intel Xeon)."]}}